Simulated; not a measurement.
{"material": "amorphous Sb₅₇Te₂₈Se₁₅", "nominal_atomic_percent": {"Sb": 57.0, "Se": 15.0, "Te": 28.0}, "how_its_cells_were_made": "A learned potential (a NEP) cooled 6 melts of about 100 atoms (starting temperature 1200 K) at 0.7 to 6.3 K/ps, under 0.3 GPa, and another, PET-MAD, annealed them. VASP, in r²SCAN+rVV10 without spin, then relaxed each glass's atoms and volume at 0 K. The melts were cooled under a load, which was chosen to bring six trial glasses near their measured densities. So fast a quench leaves more disorder than a real glass has, and the composition may really crystallise or unmix.", "cell": "Number 1 of 6. One cell's values scatter about the glass's.", "atoms_in_the_cell": {"Sb": 56, "Se": 15, "Te": 28}, "structure": {"method": "A learned potential's quench, last relaxed in r²SCAN+rVV10 by our DFT code.", "cubic_cell_side_angstrom": 14.974, "positions_angstrom": {"Sb": [[7.79, 5.25, 12.33], [6.67, 9.51, 12.79], [11.9, 14.65, 3.81], [0.87, 9.85, 8.21], [12.49, 2.48, 4.07], [10.38, 14.52, 1.35], [3.15, 10.73, 9.76], [11.07, 9.64, 6.2], [5.69, 2.94, 14.41], [7.88, 13.27, 11.63], [2.49, 9.14, 12.84], [13.41, 10.82, 9.41], [14.68, 6.18, 0.22], [8.42, 12.08, 4.2], [14.84, 6.92, 7.49], [13.25, 1.25, 13.2], [5.14, 12.56, 12.46], [1.26, 10.02, 2.39], [1.74, 2.99, 6.97], [14.22, 11.44, 3.92], [7.51, 6.73, 4.26], [10.09, 14.01, 7.73], [8.37, 1.67, 9.88], [2.63, 13.84, 6.06], [10.79, 5.12, 7.81], [14.28, 13.91, 2.39], [13.46, 8.48, 14.0], [10.84, 10.19, 12.22], [12.32, 8.22, 8.74], [0.26, 14.83, 9.14], [2.23, 6.65, 5.25], [10.94, 1.98, 14.78], [4.31, 1.01, 9.43], [7.13, 9.21, 9.97], [6.18, 5.78, 7.61], [13.67, 8.55, 5.36], [5.32, 1.12, 3.45], [0.01, 8.58, 11.55], [5.6, 12.74, 0.34], [4.36, 3.85, 2.99], [0.2, 5.76, 10.83], [12.82, 13.43, 12.64], [2.47, 6.67, 14.44], [2.06, 0.25, 13.56], [6.31, 13.66, 6.48], [9.12, 9.24, 14.27], [8.57, 6.7, 9.94], [5.21, 9.99, 3.45], [12.25, 6.44, 4.05], [1.83, 11.03, 5.77], [9.4, 2.76, 6.6], [5.62, 6.89, 13.32], [2.78, 13.25, 0.66], [7.0, 6.83, 0.9], [12.51, 1.62, 10.37], [11.41, 10.78, 3.38]], "Se": [[8.49, 14.88, 5.51], [4.39, 0.2, 12.39], [11.22, 14.35, 10.36], [11.48, 1.2, 7.18], [7.85, 11.54, 6.72], [6.7, 8.03, 6.33], [6.03, 12.8, 3.58], [0.6, 7.58, 2.68], [7.01, 4.21, 1.34], [10.18, 6.86, 5.6], [7.78, 9.61, 3.21], [10.0, 3.24, 4.1], [6.43, 14.32, 9.13], [6.85, 4.4, 5.52], [2.57, 13.65, 8.75]], "Te": [[9.45, 10.81, 9.84], [4.64, 10.06, 0.68], [4.38, 10.79, 7.2], [12.39, 12.24, 6.99], [13.43, 4.37, 7.19], [4.81, 7.11, 2.9], [2.52, 4.97, 12.2], [0.25, 10.6, 14.77], [13.45, 4.92, 12.86], [1.38, 2.27, 10.0], [11.4, 8.28, 2.08], [9.37, 12.39, 13.87], [0.25, 0.45, 6.13], [6.7, 0.78, 0.97], [12.93, 3.2, 1.43], [4.29, 1.8, 6.59], [6.12, 3.37, 9.99], [2.74, 0.05, 2.9], [1.61, 4.07, 4.11], [9.68, 6.35, 14.14], [12.46, 12.72, 0.55], [10.47, 3.61, 10.6], [11.08, 7.35, 11.17], [3.71, 8.01, 10.44], [3.29, 5.59, 7.71], [3.1, 3.28, 0.56], [8.2, 0.95, 12.62], [0.68, 13.22, 11.96]]}}, "density": {"method": "The volume that VASP's r²SCAN+rVV10 gave after the learned potential's quench.", "known_error": "It was about 4% under the measured density in 32 chalcogenide glasses and films.", "g_per_cm3": 5.73}, "thermal_conductivity": {"method": "Calculated by the harmonic theory of Allen and Feldman, in r²SCAN+rVV10 without spin, by our plane-wave PAW DFT code. That relaxed the cell's atoms again at its volume, to 0.003 eV/Å, and found its force constants by perturbation theory, at 300 eV and Γ. They were interpolated to 4×4×4 wavevectors. The long-ranged forces of the Born charges are left out in this cell, where the filled and empty levels at that k-point, which may be a defect's, lie within 0.5 eV, and the levels there are smeared by 0.05 eV. A mode's diffusivity sums its couplings to the others by the heat flux, and we gave that sum's delta function a Gaussian's standard deviation of 0.3 meV, which is four spacings of the lower half of the modes. The modes have Bose–Einstein statistics, and the structure is frozen at every temperature. Anharmonicity, the long free paths of sound waves, any electrons' heat and a film's interfaces are left out.", "known_error": "It usually reads low, and it failed its check on changes. For about 35 chalcogenide glasses and films at room temperature, it gave a median of about 0.75 of the measured value, and 0.6 to 1.15 for eight in ten. Most bulk selenides read about 0.7, as did Ge₂Sb₂Te₅, the best-measured film, while one laboratory's films and two Te-rich glasses mostly read high. It followed the changes among bulk Ge–Ga–Se glasses, but among like tellurides it did worse than assuming none. Other temperatures are unchecked, and many such glasses soften or crystallise below 600 K.", "cautions": ["Some of these results are doubtful; see the notes after them."], "at_300_k_w_per_m_k": 0.149, "along_x_y_and_z_at_300_k_w_per_m_k": [0.125, 0.161, 0.16], "by_temperature_w_per_m_k": {"100 K": 0.139, "150 K": 0.145, "200 K": 0.147, "250 K": 0.148, "300 K": 0.149, "400 K": 0.149, "500 K": 0.15, "600 K": 0.15}, "notes_on_the_results": {"cautions": ["In this cell, some interpolated modes away from Γ are imaginary, and are left out."]}}, "notes_on_the_results": {"remarks": ["4 of the 6 melts showed Bragg peaks at first, and ended amorphous only when cooled again, faster."]}, "run_times": ["r²SCAN+rVV10 relaxation, perturbation theory and Allen–Feldman sums in our DFT code (99 atoms): 2,826 s on 16 vCPUs (AMD EPYC)."]}